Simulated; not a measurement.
{"formula": "Ni13Pd2", "space_group": "P-1", "property": "plasma frequency and Fermi velocity", "method": {"name": "r²SCAN", "program": "The DFT code and BoltzTraP2 26.3.1", "known_error": "In our tests on 28 metals, its plasma frequencies missed the measured ones by 13% in the median and were mostly too high, most of all in the magnets Fe and FeSn, at 1.7 and 2.6 times the measured."}, "notes": ["BoltzTraP2 interpolated the bands from 13935 irreducible k-points. The sums over the Fermi surface are at 300 K, without spin–orbit coupling. The plasma frequency is Drude's, unscreened. All electrons are taken to have one mean free path λ, which isn't calculated. Correlations that make electrons heavier are left out.", "These are the figures of the magnetic order that is given, and can change much with that order.", "The remaining notes are on the crystal's structure and ground state.", "r²SCAN can give a metal moments that are too large, or that the real one lacks, and can choose the wrong order."], "values": {"plasma_frequency_eV": 4.17, "rms_fermi_velocity_1e5_m_per_s": 2.57, "resistivity_times_mean_free_path_1e-16_ohm_m2": 11.9, "lowest_plasma_frequency_eV": 4.0, "highest_plasma_frequency_eV": 4.45, "resistivity_times_mean_free_path_along_best_axis_1e-16_ohm_m2": 10.4, "resistivity_times_mean_free_path_along_worst_axis_1e-16_ohm_m2": 13.1, "spin_polarisation_of_current_percent": 74}, "structure": {"cell": {"a": 6.049, "b": 6.072, "c": 6.079, "alpha": 116.64, "beta": 117.03, "gamma": 91.41}, "sites": [["Ni", "1a", 0, 0, 0], ["Ni", "2i", 0.0694, 0.7129, 0.1963], ["Ni", "2i", 0.1174, 0.1511, 0.491], ["Ni", "2i", 0.2749, 0.4239, 0.3622], ["Ni", "2i", 0.3195, 0.1424, 0.9317], ["Ni", "2i", 0.4523, 0.605, 0.1903], ["Ni", "2i", 0.4894, 0.0771, 0.3471], ["Pd", "2i", 0.199, 0.6594, 0.7779]], "relaxed_in": "r²SCAN", "starting_structure": "a calculated one from the Alexandria database"}, "ground_state": {"method": "r²SCAN", "program": "dft", "energy_above_hull_meV_per_atom": 108, "magnetic_order": "ferromagnetic"}, "notes_on_the_results": {"notes": ["The plasma frequency is 4.45 eV at 11° from [110], 4.04 at 13° from [101] and 4.00 at 9° from [011], with a root mean square of 4.17.", "The resistivity times λ is 10.4 × 10⁻¹⁶ Ω m² at 16° from [11−1], 12.5 at 4° from [011] and 13.1 at 20° from the normal to the bc plane, with a harmonic mean of 11.9.", "The mean plasma frequency is 3.89 eV for the majority spin and 1.50 eV for the minority spin, which add in squares. In these sums the two spins have 0.14 and 1.01 states per eV and atom, with root-mean-square velocities of 6.92 and 0.99 × 10⁵ m/s. With one relaxation time, the current's spin polarisation is 74%, in favour of the majority spin."]}, "run_times": {"this_property": ["r²SCAN single point with band energies, 88 runs (15 atoms, 8×8×8 k-mesh, spin-polarised): from 78 s to 3.4 min (both of those: bands at 269 k-points) on 16 vCPUs, summing to 3.4 h.", "BoltzTraP2, band interpolation and Boltzmann transport, 3 runs (15 atoms, 28 bands): from 28 s (226 irreducible k-points) to 45 s (1,576 irreducible k-points) on 4 vCPUs (AMD EPYC), summing to 1.9 min.", "BoltzTraP2, band interpolation and Boltzmann transport, 2 runs (15 atoms, 28 bands): 88 s (4,844 irreducible k-points) and 9.2 min (13,935 irreducible k-points) on 32 vCPUs (Intel Xeon).", "Together these used 60 vCPU-hours."]}}